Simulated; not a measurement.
{"subject": "Segregation of C as an interstitial to the coincidence interface of Al-terminated θ-CuAl2(001) with O-terminated α-quartz SiO2(0001)", "series": ["Guests as interstitials at the coincidence interface of Al-terminated θ-CuAl2(001) with O-terminated α-quartz SiO2(0001), in which the guest changes", "C as an interstitial at the interfaces of CuAl2 (θ phase), in which the other material or the faces that meet changes"], "method": "Plane-wave PAW r²SCAN, at a cutoff of 540 eV, with no spin–orbit coupling, zero-point energy or entropy. The periodic cell has 175 sites and one guest for every 1.08 nm² of the interface, 8.5 Å from its images. Its size is fixed, and its second interface, whose atoms are held, is 12.2 Å away across the CuAl2. The learned potential PET-MAD proposed forms at the interface from 66 starts. r²SCAN relaxed 6 of those forms, mostly the likeliest to be lowest. The perfect crystal, in a cell of 96 sites, was searched likewise. Throughout, the perfect crystal included, the guest is an added atom. It may prefer another sort of site, which isn't compared here. A guest beside a vacancy wasn't tried, and a large one may lie lower there. Nor was it tried on the sites of the SiO2 or inside that, where it may lie lower. Relaxations ran to 0.015 eV/Å, looser than the program's default, on 4 k-points with a Gaussian smearing of 0.25 eV. Each energy is a single point on 22 k-points, at a smearing of 0.15 eV, with a search for lower electronic states, extrapolated to no smearing. In those the program solves a few k-points and interpolates to the rest, which isn't its default, and the search's trials take a coarser mesh. The other cells' meshes are about as dense. The other methods are such single points on r²SCAN's lowest structures, scaled to their own volume of CuAl2: PBEsol (510 eV, lengths × 1.0011) and RPBE (510 eV, lengths × 1.0199). Neighbours are an element's atoms up to 1.25 times as far as its nearest. A Bader charge is left out where the program warned that the basins are ill-defined. A segregation energy is a form's energy less that of the guest's lowest form in the perfect crystal, so a negative one means that the interface binds it. Whether the guest would dissolve or precipitate isn't tested.", "known_errors": "In our tests on 6 cases at interfaces, twice the area moved the lowest segregation energy by 0.04 eV on average (8% of the mean size, and at most 0.11 eV), and the change in the work of separation by 0.07 eV on average (8% of the mean size, and at most 0.18 eV). Harder searches on other potentials found a form over 0.05 eV lower, in the bulk or at the interface, in none of 20 random cases, and on the faces in 4 of 20. None of those tests had a compound wire or SiO2. An added guest in a conducting compound has many forms. ", "lab_check": "Too few measurements could be compared to pass or fail our segregation energies at interfaces. Against the only one, a loosely measured enthalpy at Al's interface with Al₂O₃, r²SCAN bound the guest too weakly, by 57% of the measured size.", "clean_interface": {"method": "r²SCAN", "surface_cells_of_wire_and_partner": [3, 5], "angle_between_their_shortest_lattice_vectors_deg": 15.0, "wire_strain_percent": 0, "partner_principal_strains_percent": [3.5, -0.4], "wire_thickness_A": 12.2, "partner_thickness_A": 10.4, "wire_atoms_in_a_full_layer": 18, "wire_atoms_added_at_the_interface": 0, "wires_outer_layers": [{"atoms": 18, "spacing_from_the_partners_first_layer_A": 1.9}], "pairs_across_the_interface": {"Al-O": {"shortest_A": 1.76, "within_2.24_A": {"pairs_per_nm2": 16.7, "mean_A": 1.89}}, "Al-Si": {"shortest_A": 2.87}, "Cu-O": {"shortest_A": 3.07}, "Cu-Si": {"shortest_A": 4.09}}, "work_of_separation_J_m2": 5.77, "work_of_adhesion_against_a_perfect_face_J_m2": 5.77, "work_of_parting_one_layer_within_the_wire_J_m2": 2.42, "bonds_that_the_partners_bare_face_formed_A": {"O-O": [1.45, 1.6, 1.61, 1.61]}, "partner": "Every layer of it has distorted, by 0.38 to 1.07 Å.", "found_by": "learned potentials' searches over translations and the number of the wire's formula units, with the lowest forms relaxed in r²SCAN. The orientation and termination were chosen, and the interface was kept sharp."}, "in_the_perfect_crystal": [{"form": "interstitial", "r²SCAN": {"nearest_site_of_the_clean_cell_A": 1.79, "guest_to_neighbours_A": {"Al": [1.95, 1.95, 1.96, 1.96]}, "guest_Voronoi_volume_A3": 10.8, "largest_move_of_the_host_A": 0.16, "guest_Bader_charge_e": -2.75}}], "at_the_interface": [{"form": "interstitial, 1.2 Å from the plane", "such_places_per_nm2": 0.93, "r²SCAN": {"nearest_site_of_the_clean_cell_A": 1.32, "guest_to_neighbours_A": {"Al": [1.91, 1.93, 2.02, 2.08], "Cu": [2.02]}, "guest_Voronoi_volume_A3": 10.7, "largest_move_of_the_host_A": 0.79, "segregation_energy_eV": -1.06}}, {"form": "interstitial, 1.1 Å from the plane", "such_places_per_nm2": 0.93, "r²SCAN": {"nearest_site_of_the_clean_cell_A": 1.64, "guest_to_neighbours_A": {"Al": [1.92, 2.01, 2.02, 2.11], "Cu": [2.05]}, "guest_Voronoi_volume_A3": 10.9, "largest_move_of_the_host_A": 0.68, "segregation_energy_eV": -0.6}}, {"form": "interstitial, 1.2 Å from the plane", "such_places_per_nm2": 0.93, "r²SCAN": {"nearest_site_of_the_clean_cell_A": 1.45, "guest_to_neighbours_A": {"Al": [1.9, 1.92, 2.01], "Cu": [1.95]}, "guest_Voronoi_volume_A3": 12.9, "largest_move_of_the_host_A": 0.5, "guest_Bader_charge_e": -2.48, "segregation_energy_eV": -0.55}}, {"form": "interstitial, 2.0 Å from the plane", "such_places_per_nm2": 0.93, "r²SCAN": {"nearest_site_of_the_clean_cell_A": 1.85, "guest_to_neighbours_A": {"Al": [2.01, 2.03, 2.05, 2.17, 2.27], "Cu": [2.25]}, "guest_Voronoi_volume_A3": 10.1, "largest_move_of_the_host_A": 0.31, "segregation_energy_eV": -0.51}}, {"form": "interstitial, 1.9 Å from the plane", "such_places_per_nm2": 0.93, "r²SCAN": {"nearest_site_of_the_clean_cell_A": 1.37, "guest_to_neighbours_A": {"Al": [1.98, 1.99, 2.15, 2.18, 2.25], "Cu": [2.17]}, "guest_Voronoi_volume_A3": 10.7, "largest_move_of_the_host_A": 0.94, "guest_Bader_charge_e": -3.01, "segregation_energy_eV": -0.43}}, {"form": "interstitial, 1.3 Å from the plane", "such_places_per_nm2": 0.93, "r²SCAN": {"nearest_site_of_the_clean_cell_A": 1.26, "guest_to_neighbours_A": {"Al": [1.91, 1.92, 2.07, 2.08], "Cu": [1.93]}, "guest_Voronoi_volume_A3": 10.2, "largest_move_of_the_host_A": 0.71, "guest_Bader_charge_e": -2.72, "segregation_energy_eV": 0.03}}], "lowest_form": {"segregation_energy_eV": {"r²SCAN": -1.06, "PBEsol": -0.92, "RPBE": -1.0}, "agreement": "The methods agree on the sign. In r²SCAN, PBEsol and RPBE the interface binds the guest. They span 0.14 eV, or 13% of the largest."}, "cohesion": {"method": "The cell is parted between its two materials by 13 Å of vacuum, with a dipole correction, and relaxed. The change in the work of separation is the guest's energy on the faces less that in its lowest form at the interface (Rice and Wang's measure), so a positive one strengthens it and a negative one embrittles it. This is ideal brittle parting, with no plasticity, and it matters only as far as the guest gathers there. r²SCAN relaxed 8 of the potential's forms on the faces. The two materials stay joined at the cell's second interface.", "lab_check": "This sort missed its lab check, of the sign of a guest's effect on adhesion. With the guest in the lowest form that counted on either face, r²SCAN (in some cases r²SCAN+rVV10) had the right sign in 12 of 13 cases where it lowers a measured adhesion, and in 6 of 11 where it raises one (3 of 11 before we found values on oxides' faces unsound, and stopped counting them). With the guest kept on the wire's face those were 9 of 13 and 9 of 11. Most of the measurements are loose, and a bare face can be far more reactive than a real one.", "doubts": ["The bare oxygen-rich face is far more reactive than a real one, and the lowest way of pairing its oxygens wasn't searched for.", "Some of these results are doubtful; see the notes after them."], "with_the_guest_on_the_face_of_the_wire": {"form": "added, 0.7 Å beyond the outermost plane of the face of CuAl2", "r²SCAN": {"guest_to_neighbours_A": {"Cu": [2.03], "Al": [2.05, 2.05, 2.06, 2.06]}, "largest_move_of_the_host_A": 0.48, "guest_Bader_charge_e": -2.72, "change_in_work_function_eV": 0.04, "segregation_energy_eV": -0.18}, "change_in_work_of_separation_eV_per_guest": {"r²SCAN": 0.89, "PBEsol": 0.71, "RPBE": 0.81}, "at_this_coverage": {"r²SCAN": {"J_m2": 0.13, "percent_of_the_clean_work": 2.3}}, "agreement": "The methods agree on the sign. In r²SCAN, PBEsol and RPBE it raises the work of this parting, which may not be the easiest. They span 0.18 eV, or 20% of the largest."}, "with_the_guest_on_the_face_of_the_other_material": "No value is given. That parting may be the easier one.", "notes_on_the_results": {"doubts": ["In r²SCAN, PBEsol and RPBE, on the faces, the cell without the guest is magnetic, and the guest can change its moments.", "The clean CuAl2 parts more easily within itself, so this isn't where the joint would break, and its own atoms may also gain by staying on the other face.", "So its faces are metastable, and the value of a guest that disturbs them is unsure by up to about 2.6 eV."]}}, "structure": {"about": "The lowest form at the interface, relaxed in r²SCAN, in Å, from the guest outwards. The interface is normal to z.", "cell": [[6.001, 6.001, 0.0], [-12.001, 6.001, 0.0], [0.117, 0.661, 22.618]], "atoms": "C 0.00 0.00 0.00; Al -1.69 0.87 0.18; Al 1.48 0.96 0.78; Al 0.79 -1.65 0.86; Cu -0.69 -1.60 -1.03; Al 0.55 0.59 -1.91; O 1.94 -0.47 1.83; O -1.62 2.31 1.37; O 0.99 2.42 1.81; O 0.04 -2.17 2.34; Cu 2.57 1.96 -1.05; Al 1.59 -2.17 -2.19; Al -2.59 -0.33 -2.46; Si -0.49 2.51 2.54; Cu -0.49 -1.20 -3.43; Al -1.28 2.67 -2.36; Cu -3.27 1.74 -1.27; Al -1.49 -3.62 0.33; Si -1.42 -2.22 2.94; O -0.57 1.38 3.68; O -2.42 -2.71 1.74; O -2.00 -0.80 3.49; Al 3.58 -0.19 -2.08; Al -2.26 3.64 0.08; Si 3.16 -0.89 2.83; Al -1.45 -3.37 -2.43; Al -4.40 0.17 0.29; Cu 2.44 1.81 -3.43; Al -3.96 -2.35 0.78; Si -1.32 0.23 4.55; Al 1.52 -0.22 -4.57; O 4.32 -1.29 1.75; Cu 2.53 -4.12 -0.78; Al 4.11 -2.65 0.45; Al -1.42 0.90 -4.66; O 3.58 0.43 3.62; O -0.70 3.97 3.14; O 2.91 -2.13 3.80; O -4.78 1.76 1.44; Cu -3.49 1.82 -3.57; Al 5.26 0.04 0.84; O -0.24 -0.60 5.41; O -1.38 -3.26 4.18; Al 0.47 2.85 -4.66; Al -4.57 -2.19 -2.16; Al 0.41 -3.28 -4.55; Al -4.85 2.92 -0.02; Al -2.53 -2.16 -4.71; O 1.64 -4.38 3.44; Cu 2.49 -4.20 -3.30; Cu 5.65 -1.44 -1.05; Al -5.44 0.87 -2.21; Cu -0.54 -1.13 -5.85; Al 4.54 -3.28 -2.27; O -2.45 0.89 5.50; O 2.32 2.14 5.20; Al 3.41 -2.10 -4.59; Si 2.27 -3.41 4.55; Si 3.75 1.53 4.78; Al -4.29 3.94 -2.49; Al -4.42 -0.30 -4.56; O 1.18 -2.88 5.59; O 4.74 -4.01 1.59; Al 4.51 0.81 -4.65; Cu -6.42 -0.96 -0.77; Al -2.50 3.89 -4.64; Cu 5.48 -1.21 -3.47; Cu 2.50 1.84 -5.84; Si 0.35 -1.75 6.39; Si -5.96 1.83 2.57; O -5.86 0.46 3.38; Al 6.48 0.75 -2.16; Al 0.41 1.00 -6.84; Si 1.62 3.40 5.94; O -4.87 -1.47 4.88; O 6.89 -0.14 1.63; Cu -3.44 1.87 -5.92; O 0.34 2.74 6.65; Al 1.43 -2.24 -6.80; Cu -6.50 -1.17 -3.33; O -4.15 2.90 5.46; Si -3.27 1.95 6.40; Al -2.56 -0.14 -7.01; Cu 2.50 -4.20 -5.72; Si -6.21 -0.91 4.17; O 4.49 0.82 6.02; O -5.91 3.09 3.55; O 1.35 -0.97 7.38; O 3.42 -4.24 5.35; O -0.83 -2.57 7.15; Al 3.33 -0.25 -6.96; Al 7.72 -0.51 -0.05; Al -5.56 2.76 -4.64; Al -1.56 2.95 -7.05; O -3.34 -1.84 6.92; Al -1.54 -3.08 -7.13; Al -7.89 0.44 0.71; Si -5.16 3.91 4.74; O -2.24 2.86 7.24; Cu 5.45 -1.15 -5.99; O 5.73 -1.52 5.76; Cu -0.41 -0.79 -8.30; Si -0.74 2.87 7.85; Si 7.93 0.13 2.86; Si -2.13 -2.08 7.98; Si 5.14 -0.42 6.81; O -4.30 1.17 7.38; Al -8.42 -0.11 -2.09; Al -5.37 0.73 -6.78; O 3.97 -1.14 7.67; O 7.66 -0.89 4.08; Cu -6.50 -1.17 -5.79; Al -7.47 0.85 -4.54; Al 4.59 -3.34 -6.74; Al -4.56 -2.18 -7.24; Al 7.50 -0.22 -4.65; O -1.63 -0.74 8.69; Si 2.56 -0.98 8.44; Cu 2.49 1.74 -8.37; O -8.61 -0.07 2.26; Al -4.43 3.90 -6.85; O -0.60 1.66 8.88; O -7.36 -0.61 5.25; Cu -0.08 2.34 -8.87; Al 6.38 0.99 -6.94; Cu 2.49 -4.15 -8.17; O -3.24 5.69 6.95; Cu -2.15 1.17 -9.25; O -0.37 4.27 8.57; O 2.53 0.39 9.27; Al 1.91 -1.75 -9.29; Al -2.53 -1.62 -9.29; Si -1.37 0.49 9.70; O 6.31 0.17 7.75; O 2.32 -2.18 9.48; Cu -4.34 0.02 -9.04; O 3.28 2.87 9.04; Si -5.71 1.45 8.14; O -6.94 1.04 7.23; Cu 3.92 -0.52 -9.30; Si -8.06 0.49 6.20; O 2.54 -4.69 8.86; Al 0.35 0.46 -10.46; Cu -0.33 -2.14 -10.30; O -2.80 0.95 10.20; Si 2.92 1.70 10.09; Cu 5.78 -2.10 -8.70; Cu -6.52 -1.06 -8.37; O -5.81 2.98 8.60; Al 0.90 -4.25 -9.92; Al -1.89 3.72 -10.03; O -0.34 0.14 10.90; Al -4.27 2.44 -9.84; Al 1.51 3.03 -10.48; Al -8.47 -0.15 -7.03; Si 2.47 -3.66 10.11; Al 4.28 1.87 -10.06; Al -6.50 1.46 -8.87; O -5.76 0.61 9.57; O -4.17 4.83 9.37; O 1.63 2.14 11.04; Si 7.84 0.00 8.25; Si -6.19 -0.97 9.97; O 1.20 -4.10 10.99; Al 4.29 -2.81 -10.65; Si -5.29 3.79 9.91; O -4.79 -1.13 10.82; Al -4.27 0.80 11.07; O 4.17 1.53 11.08; Al 7.78 -0.83 -9.10; O -1.43 4.82 10.91; O 5.51 -1.45 10.68; O -4.62 2.73 10.98; Cu 5.90 -0.44 -10.70; O 3.79 -3.60 11.06; Cu -8.31 0.32 -9.75"}, "run_times": ["relaxations with the learned potential PET-MAD, which propose the guest's sites, 3 runs (96 to 175 atoms): 206 to 1,112 s each on 16 vCPUs (AMD EPYC, Intel Xeon).", "r²SCAN relaxation, 16 runs (96 to 176 atoms): 90 to 611 s each on 8 vCPUs (AMD EPYC, Intel Xeon).", "r²SCAN single point, with a search for lower electronic states, in the DFT code, 2 runs (96 to 97 atoms): 303 to 578 s each on 8 vCPUs (AMD EPYC, Intel Xeon).", "PBEsol stresses of the perfect crystal, for its lattice, in the DFT code (6 atoms): 51 s on 16 vCPUs (AMD EPYC).", "PBEsol single point, with a search for lower electronic states, in the DFT code, 2 runs (96 to 97 atoms): 140 to 233 s each on 8 vCPUs (AMD EPYC, Intel Xeon).", "RPBE stresses of the perfect crystal, for its lattice, in the DFT code (6 atoms): 49 s on 16 vCPUs (AMD EPYC).", "RPBE single point, with a search for lower electronic states, in the DFT code, 2 runs (96 to 97 atoms): 136 to 311 s each on 8 vCPUs (AMD EPYC, Intel Xeon).", "r²SCAN single point, with a search for lower electronic states, in the DFT code, 2 runs (175 atoms): 40 to 96 s each on one H100.", "r²SCAN single point, with a search for lower electronic states, in the DFT code, 6 runs (176 atoms): 677 to 893 s each on 16 vCPUs (AMD EPYC).", "PBEsol single point, with a search for lower electronic states, in the DFT code (176 atoms): 309 s on 16 vCPUs (Intel Xeon).", "PBEsol single point, with a search for lower electronic states, in the DFT code, 6 runs (175 to 176 atoms): 20 to 98 s each on one H200.", "RPBE single point, with a search for lower electronic states, in the DFT code (176 atoms): 715 s on 16 vCPUs (Intel Xeon).", "RPBE single point, with a search for lower electronic states, in the DFT code (175 atoms): 30 s on one H100.", "r²SCAN relaxation, 13 runs (175 to 176 atoms): 31 to 85 s each on one H200.", "r²SCAN relaxation, 4 runs (176 atoms): 1,101 to 2,449 s each on 16 vCPUs (AMD EPYC, Intel Xeon).", "r²SCAN single point, with a search for lower electronic states, in the DFT code, 4 runs (175 to 176 atoms): 89 to 176 s each on one H200.", "RPBE single point, with a search for lower electronic states, in the DFT code, 5 runs (175 to 176 atoms): 56 to 112 s each on one H200."]}